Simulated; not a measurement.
{"formula": "LaRuIn", "space_group": "C2/m", "property": "electric field gradients and quadrupole couplings", "method": {"name": "r²SCAN", "program": "dft", "known_error": "In our tests on 74 crystals, 83 quadrupole couplings of various elements lay typically 10% from the measured ones, and within 25% four times in five, though small ones can be far off."}, "notes": ["The gradients are for atoms at rest. Vzz is the tensor's principal value of largest size. A coupling is the size of eQVzz/h, for the isotope's tabulated quadrupole moment Q (Stone, IAEA, INDC(NDS)-0833, 2021).", "Spin–orbit coupling is left out, which can move the gradients at and beside In. In our tests it moved some heavy elements' by next to nothing, and Bi's in Bi₂Se₃ by over half."], "caution": "Some of these results are doubtful; see the notes after them.", "structure": {"cell": {"a": 12.051, "b": 4.93, "c": 5.038, "beta": 106.7}, "sites": [["La", "4i", 0.1314, 0, 0.3388], ["Ru", "4i", 0.192, 0, 0.8443], ["In", "4i", 0.4148, 0, 0.1878]], "relaxed_in": "r²SCAN", "starting_structure": "a calculated one from the Alexandria database"}, "values": {"sites": {"La": {"Vzz_1e21_V_per_m2": 23.9, "asymmetry": 0.06, "isotope": "139La", "quadrupole_coupling_size_MHz": 119, "highest_NQR_line_MHz": 25.5}, "Ru": {"Vzz_1e21_V_per_m2": 16.6, "asymmetry": 0.69, "isotope": "101Ru", "quadrupole_coupling_size_MHz": 185, "highest_NQR_line_MHz": 51.5}, "In": {"Vzz_1e21_V_per_m2": 16.0, "asymmetry": 0.52, "Vzz_axis": "at 75° to its shortest bond (to Ru)", "isotope": "115In", "quadrupole_coupling_size_MHz": 300, "highest_NQR_line_MHz": 48.8}}}, "ground_state": {"method": "r²SCAN", "program": "dft", "energy_above_hull_meV_per_atom": 9, "magnetic_order": "none"}, "notes_on_the_results": {"notes": ["By Löwdin's projections, In's p orbital along the axis of Vzz holds 0.62 electrons, and the two across it 0.76 each on average. These counts move charge from anions to cations, so they compare only between sites with like neighbours, and to about 0.03 electron. In our tests an imbalance of under 0.2 electron followed the gradient poorly.", "At La and Ru, a coarser mesh of k-points may change the gradient by up to a quarter, or by 0.04 × 10²¹ V/m² where it is small."]}, "run_times": {"this_property": ["r²SCAN single point with electric field gradients, 2 runs (6 atoms): 17 s (1,620 k-points) and 28 s (3,087 k-points) on 16 vCPUs (AMD EPYC).", "r²SCAN single point (6 atoms, 720 k-points): 45 s on 4 vCPUs (AMD EPYC).", "Together these used 15 vCPU-minutes."]}}